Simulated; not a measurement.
{"title": "Diffusion of K through θ-TaN, by Ta vacancies", "series": ["Guests in θ-TaN, on the Ta site", "K in conducting nitrides, on a metal's site"], "method": "Plane-wave PAW DFT in our DFT code, in a neutral periodic cell of the ideal crystal, of fixed size, at 0 K, with no zero-point energy or spin–orbit coupling. The learned potential PET-OMat-S 1.0 proposed starting structures, and gives none of the values. r²SCAN relaxed them with quicker settings: a 2×2×2 k-mesh, a smearing of 0.2 eV, coarser grids, larger cores for a host's late metals, and plane waves that fade out around 390 eV. r²SCAN's energies are single points at those structures, on a 6×6×6 mesh (interpolated from a coarser one) with that cutoff at 510 eV and a search for lower electronic and magnetic states, and are extrapolated from a smearing of 0.1 eV to none. PBEsol, RPBE and optB86b-vdW gave single points on the coarse mesh, with spin only where r²SCAN has moments and with those structures stretched to each one's own lattice, and take r²SCAN's correction for the mesh. Tantalum has 13 valence electrons.", "search": "The potential found 11 forms and tried 38 paths between them. r²SCAN then made 17 relaxations, screened the saddles that could matter by single points, and made 16 climbing-image elastic bands, from bent starts. No saddle's vibrations were calculated. The search allows one vacancy, within 5.2 Å of the guest, and at most one host atom on a wrong site, so it leaves out clusters of vacancies. This is diffusion through the perfect lattice, while in a real film grain boundaries are often much faster.", "definitions": "The migration barrier is the highest saddle of the lowest path found on which the guest can travel without end, over the defect's lowest form. The pair has to travel as a whole, so the vacancy must also get round the guest, or leave it and come back. A binding energy is positive where the two attract. The activation energies are the highest saddle over the lone guest on its site, with and without the cost of making the vacancy, and hold at low temperature while few guests are paired. But where a vacancy costs less than the binding energy, most guests on these sites are paired in equilibrium, so the one with equilibrium vacancies counts from the pair, and equals the migration barrier. Clusters aren't allowed for. A guest that prefers another sort of site has to pay that difference too. A removed host atom goes to a reservoir at either of two limits. Each is where the host meets that pure element (body-centred cubic Ta; N₂ gas) or, if that comes first, where the other element's vacancies cost nothing. Each method has its own limits, which are named as in r²SCAN. These are outer bounds, which ignore antisites, the host's other compounds and any that the guest would form. A relaxation volume is by how much the defect would swell the crystal at a fixed shape (which the bulk modulus also assumes), and directions are on the conventional cell's three axes.", "known_errors": "Against measurements, the main method's activation energies with equilibrium vacancies, taken at a pure element's chemical potential or midway between the two and not at these records' narrower limits, were 51% off on average (2.25 eV, and at worst 101% too high, for Mo in MoSi₂) for 10 cases in TiC, ZrC, NbC, NiAl, MoSi₂, TiSi₂, CoSi₂ and TiN, and 9 were too high. That misses our mark for the values. The other functionals erred alike. The cell's size and the search's limits explain a part. The rest, which wasn't tested, is probably that real samples are off stoichiometry, and diffuse by clusters of defects or along boundaries. So diffusion in a real film may be many decades faster. The barrier wasn't checked apart from the other terms. In tests, a final mesh 1.6 times as dense moved 9 barriers by 0.01 eV on average (0.4% of their size, and 0.03 eV at most), and 21 vacancies' formation energies by 0.03 eV on average (1.4% of their size, and 0.13 eV at most). Cells of twice the size moved 14 barriers by 0.09 eV on average (3.0% of their size, and 0.39 eV at most), and 12 vacancies' formation energies by 0.07 eV on average (2.3% of their size, and 0.29 eV at most). VASP in our DFT code's place moved 7 barriers by 0.01 eV on average (0.3% of their size, and 0.02 eV at most), and 4 vacancies' formation energies by 0.01 eV on average (0.3% of their size, and 0.02 eV at most). The search can miss a lower path or form. Of 53 routes that a test searched again, twice as hard and with other potentials, 4 ended with a saddle or a resting form over 0.1 eV lower, and 2 with one that much higher, by up to 23% of the barrier. Binding energies are less sure in proportion. The denser mesh moved 7 of them by 0.03 eV on average (9% of their size, and 0.06 eV at most), and the larger cells moved 10 by 0.04 eV (10%, and 0.14 eV at most).", "doubts": ["Some of these results are doubtful; see the notes after them."], "host": {"name": "θ-TaN", "structure": "WC type", "space_group": "P-6m2 (187)", "r²SCAN lattice constants, Å": [2.936, 2.936, 2.885], "r²SCAN bulk modulus, GPa": 357, "supercell": "128 sites, at least 11.54 Å from their images", "formation energy, eV per atom": {"r²SCAN": -1.33, "PBEsol": -1.33, "RPBE": -0.94, "optB86b-vdW": -1.33}, "r²SCAN mean Bader charges, e": {"Ta": 1.66, "N": -1.66}, "r²SCAN chemical potentials, in eV from the pure elements'": {"Ta-rich": {"Ta": 0.0, "N": -2.65}, "N-rich": {"Ta": -2.65, "N": 0.0}}}, "values": {"migration barrier, eV": {"r²SCAN": 3.96, "PBEsol": 3.76, "RPBE": 3.78, "optB86b-vdW": 3.76}, "vacancy's formation energy, eV": {"against pure Ta": {"r²SCAN": 3.66, "PBEsol": 3.68, "RPBE": 3.01, "optB86b-vdW": 3.66}, "Ta-rich": {"r²SCAN": 3.66, "PBEsol": 3.68, "RPBE": 3.01, "optB86b-vdW": 3.66}, "N-rich": {"r²SCAN": 1.0, "PBEsol": 1.01, "RPBE": 1.12, "optB86b-vdW": 0.99}}, "activation energy with equilibrium vacancies, eV": {"Ta-rich": {"r²SCAN": 6.57, "PBEsol": 6.44, "RPBE": 5.75, "optB86b-vdW": 6.4}, "N-rich": {"r²SCAN": 3.96, "PBEsol": 3.77, "RPBE": 3.86, "optB86b-vdW": 3.76}}, "binding energy of the lowest pair, eV": {"r²SCAN": 1.05, "PBEsol": 1.0, "RPBE": 1.04, "optB86b-vdW": 1.02}, "activation energy at a fixed concentration of vacancies, eV": {"r²SCAN": 2.91, "PBEsol": 2.76, "RPBE": 2.74, "optB86b-vdW": 2.73}, "r²SCAN binding energy of a pair 5.09 Å apart, partly with the quicker settings, eV": -0.08, "the path's highest hop that moves the guest": {"in which": "the guest moves 1.31 Å", "its top over the lowest pair, eV": {"r²SCAN": 0.28, "PBEsol": 0.27, "RPBE": 0.28, "optB86b-vdW": 0.27}}, "directions": "That barrier is for travel within the (0 0 1) plane or any equivalent. A vacancy that goes further than 5.2 Å from the guest wasn't tried, and might open more directions at that barrier.", "migration barrier in all three dimensions (an upper bound), eV": {"r²SCAN": 4.31, "PBEsol": 4.14, "RPBE": 4.04, "optB86b-vdW": 4.13}, "agreement": "r²SCAN, PBEsol, RPBE and optB86b-vdW put the migration barrier from 3.76 to 3.96 eV, a spread of 5% of r²SCAN's value."}, "rates": {"about": "Each is log₁₀ of a rate in s⁻¹, as ν exp(−E/kT) with that functional's energy. ν is 3.6 THz, the frequency in a sine-shaped well of the limiting hop's r²SCAN height, length and mass. That leaves out the entropy and the number of equivalent hops, which can add two or more decades, and an error of 0.1 eV is 0.75 decades at 400 °C.", "one pair's passages over the highest saddle": {"100 °C": {"r²SCAN": -40.9, "PBEsol": -38.2, "RPBE": -38.5, "optB86b-vdW": -38.2}, "400 °C": {"r²SCAN": -17.1, "PBEsol": -15.6, "RPBE": -15.7, "optB86b-vdW": -15.6}, "800 °C": {"r²SCAN": -6.0, "PBEsol": -5.1, "RPBE": -5.2, "optB86b-vdW": -5.1}}}, "the lowest form, in r²SCAN": {"form": "The guest is on a site of Ta, 0.22 Å from its centre. Empty site: Ta (2.7 Å from the guest).", "guest's nearest atoms' distances, Å": {"N": [2.32, 2.32, 2.37, 2.37, 2.51, 2.51], "Ta": [2.81, 2.83, 2.88, 2.88]}, "guest's Bader charge, e": 0.6, "guest's Bader volume, Å³": 12.0, "guest's moment, μB": 0.0, "relaxation volume, Å³": 2.2, "atoms around the guest (x y z from it, Å)": "N 1.56 -0.60 1.61; N 1.56 -0.60 -1.61; N -1.66 -0.71 1.53; N -1.66 -0.71 -1.53; N -0.05 2.01 1.51; N -0.05 2.01 -1.51; Ta 2.81 0.15 0.00; Ta -1.56 -2.37 0.00; Ta -0.04 0.22 2.87; Ta -0.04 0.22 -2.87; Ta -3.02 0.17 0.00; Ta 1.41 2.77 0.00; Ta -1.50 2.78 0.00"}, "the highest saddle, in r²SCAN": {"on a hop in which": "an atom of Ta moves 2.83 Å", "that atom's nearest atoms' distances, Å": {"N": [1.99, 1.99, 2.37, 2.37, 2.54, 2.54], "Ta": [2.5]}, "guest's nearest atoms' distances, Å": {"N": [2.33, 2.33, 2.38, 2.38, 2.49, 2.49], "Ta": [2.83, 2.85, 2.88, 2.88]}, "guest's Bader charge, e": 0.59, "guest's Bader volume, Å³": 11.8, "guest's moment, μB": 0.08, "relaxation volume, Å³": 4.9, "atoms around the guest (x y z from it, Å)": "N 1.56 -0.61 -1.62; N 1.55 -0.61 1.62; N -1.67 -0.71 -1.53; N -1.67 -0.72 1.53; N -0.03 1.98 -1.52; N -0.03 1.98 1.52; Ta 2.82 0.13 0.00; Ta -1.60 -2.36 0.00; Ta -0.04 0.21 -2.87; Ta -0.04 0.21 2.87; Ta -3.02 0.18 0.00; Ta -1.47 2.70 0.00; Ta 1.44 2.74 0.00; N -0.15 -3.11 -1.52; N -0.15 -3.11 1.52"}, "path": {"about": "Energies here are r²SCAN's with the quicker settings, over form A, which is the lowest with the final ones. These hops can be repeated without end, and each round advances the guest by 2.54 Å along [2 1 0] on average.", "forms": {"A": {"energy, eV": 0.0, "form": "The guest is on a site of Ta, 0.22 Å from its centre. Empty site: Ta (2.7 Å from the guest)."}, "B": {"energy, eV": 1.17, "form": "The guest is on a site of Ta, 0.01 Å from its centre. Empty site: Ta (5.1 Å from the guest)."}, "C": {"energy, eV": 0.09, "form": "The guest lies off the sites, 1.52 Å from the nearest. Empty sites: Ta (1.5 Å from the guest), Ta (1.5 Å from the guest)."}}, "hops": [{"from": "A", "to": "B", "in which": "an atom of Ta moves 2.83 Å", "top, eV": 3.95}, {"from": "B", "to": "A", "in which": "an atom of Ta moves 2.83 Å", "top, eV": 3.95}, {"from": "A", "to": "C", "in which": "the guest moves 1.31 Å", "top, eV": 0.26}, {"from": "C", "to": "A", "in which": "the guest moves 1.31 Å", "top, eV": 0.26}, {"from": "A", "to": "A", "in which": "an atom of Ta moves 2.74 Å", "top, eV": 2.73}]}, "notes_on_the_results": {"doubts": ["The final run for the highest saddle fell 0.13 eV into another electronic or magnetic state, and the atoms weren't relaxed again.", "The final run for another saddle fell 0.18 eV into another electronic or magnetic state, and the atoms weren't relaxed again.", "The final run for the lone guest fell 0.30 eV into another electronic or magnetic state, and the atoms weren't relaxed again."]}, "run_times": ["r²SCAN relaxation of the perfect supercell, in our DFT code (128 atoms): 56 s on 16 vCPUs (AMD EPYC).", "r²SCAN single points at the full cutoff, on the fine mesh with a search for lower electronic states, and on the coarse mesh, in our DFT code, 2 runs (127 to 128 atoms): 532 to 1,585 s each on 16 vCPUs (AMD EPYC).", "single points in PBEsol, RPBE, optB86b-vdW, in our DFT code, 2 runs (127 to 128 atoms): 117 to 940 s each on 8 vCPUs (AMD EPYC).", "relaxations of a reference crystal or molecule in each functional, in our DFT code, 8 runs (1 to 2 atoms): 5 to 23 s each on 8 vCPUs (AMD EPYC).", "a search for forms and paths with the learned potential PET-OMat-S 1.0, which only proposes structures (127 atoms): 459 s on 8 vCPUs (AMD EPYC).", "a stretch of the search for the lowest path, which is many r²SCAN relaxations and elastic bands, in our DFT code (127 atoms): 394 s on one H100.", "r²SCAN single points at the full cutoff, on the fine mesh with a search for lower electronic states, and on the coarse mesh, in our DFT code, 7 runs (127 to 128 atoms): 66 to 117 s each on one H100.", "single points in PBEsol, RPBE, optB86b-vdW, in our DFT code, 2 runs (127 to 128 atoms): 46 to 188 s each on one H100.", "a search for single sites' forms with the learned potential PET-OMat-S 1.0, which only proposes structures, 2 runs (127 to 128 atoms): 76 to 508 s each on 4 vCPUs (AMD EPYC).", "r²SCAN relaxations of one site, in our DFT code, 2 runs (127 to 128 atoms): 99 to 118 s each on 8 vCPUs (AMD EPYC, AMD EPYC 9755)."]}